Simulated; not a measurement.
{"formula": "CoCr2O4", "space_group": "Fd-3m", "property": "the electronic and static permittivities, Born charges and optical vibrations at Γ", "method": {"name": "the dielectric response, starting from the crystal as relaxed in r²SCAN+D3", "program": "our DFT code", "run_in": "PBEsol+U", "as_run": ["Perturbation theory here doesn't take r²SCAN+D3 with spin, so the crystal was relaxed again in PBEsol+U, with a U of 3.32 eV on Co and 2.8 eV on Cr. Its cell is then 1.1% larger, and its gap on the k-mesh is 2.21 eV."], "in_general": "Perturbation theory gives the electronic permittivity and Born charges, without dispersion corrections. Where it can't take the ground state's functional, the crystal is relaxed in another. Harmonic vibrations give the ions' part. Against measurements, r²SCAN's electronic permittivity was typically 5% off (HSE06's 2%), at worst 31% high or 66% low, and the top frequency 3%. Across 120 crystals, r²SCAN's static permittivity was typically 4% off below 20, and 21% above. Our DFT code gives the electrons' response and force constants. A repeat uses VASP. Our own scripts take slopes where VASP gives only forces or Berry phases, impose symmetry and sum rules, find the modes, and apply Gonze and Lee's formulas.", "caveats": ["In our tests on other crystals, without a U, PBEsol's electronic permittivity was typically 10% above measurement, and more at narrow gaps."]}, "notes": ["Our DFT code calculated the response to a field and the vibrations at Γ by perturbation theory in PBEsol+U, for the relaxed crystal, in its magnetic order."], "structure": {"origin_choice": 2, "cell": {"a": 8.293}, "sites": [["Co", "8a", 0.125, 0.125, 0.125], ["Cr", "16d", 0.5, 0.5, 0.5], ["O", "32e", 0.2613, 0.2613, 0.2613]], "relaxed_in": "r²SCAN+D3", "starting_structure": "a measured one from the Crystallography Open Database"}, "values": {"electronic_permittivity": 6.08, "static_permittivity": 11.2, "refractive_index": 2.466, "birefringence": 0, "lowest_optical_vibration_at_Γ_in_cm⁻¹": 192, "highest_vibration_at_Γ_without_the_longitudinal_shift_in_cm⁻¹": 664, "highest_vibration_at_Γ_with_the_longitudinal_shift_in_cm⁻¹": 672}, "notes_on_the_results": {"notes": ["Perturbation theory here doesn't take r²SCAN+D3 with spin, so the crystal was relaxed again in PBEsol+U, with a U of 3.32 eV on Co and 2.8 eV on Cr. Its cell is then 1.1% larger, and its gap on the k-mesh is 2.21 eV. In our tests on other crystals, without a U, PBEsol's electronic permittivity was typically 10% above measurement, and more at narrow gaps.", "Electronic permittivity ε∞, with the ions held: 6.08. Well below the gap and above the vibrations, the mean gives a refractive index of 2.466.", "Born charges in e, as means over directions: Co +2.41, Cr +3.10 (principal values +2.61, +2.61 and +4.08), O −2.15.", "Static permittivity, with the ions free and the cell held: 11.2. Of the 5.14 that the ions add to the mean, 3.53 comes from the vibration at 481 cm⁻¹ (kinetic energy 66% O and 34% Cr), 0.73 from that at 583 cm⁻¹ (80% O and 19% Cr) and 0.67 from that at 208 cm⁻¹ (60% Co, 27% Cr and 13% O). The polar vibrations' mean frequency, weighted by what each adds and taken over inverse squares, is 387 cm⁻¹.", "Optical vibrations at Γ, without the longitudinal shift, in cm⁻¹: 192 (×3), 196 (×3), 208* (×3), 323 (×2), 387* (×3), 426 (×3), 450 (×2), 452 (×3), 477 (×2), 481* (×3), 494, 499 (×3), 582 (×3), 583* (×3), 635, 664. Those marked * are infrared-active. The lowest one's kinetic energy is 94% Co, and the highest one's 100% O. With the field that a long polar wave brings, the highest frequency in any direction is 672 cm⁻¹, and that vibration's kinetic energy is 73% O and 24% Cr."]}, "run_times": {"this_calculation": ["Our DFT code, PBEsol+U single point, 5 runs (14 atoms, spin-polarised): from 5 s (4×4×4 k-mesh) to 24 s (7×7×7 k-mesh) on 4 vCPUs (AMD EPYC), summing to 59 s.", "Our DFT code, PBEsol+U search for the lowest filling of the orbitals, 2 runs (14 atoms, 16 k-points, spin-polarised, light settings): 4 to 11 s each on 4 vCPUs (AMD EPYC).", "Our DFT code, PBEsol+U relaxation (14 atoms, 4×4×4 k-mesh, spin-polarised, 4 steps): 34 s on 4 vCPUs (AMD EPYC).", "Our DFT code, PBEsol+U single point with band energies, 4 runs (14 atoms, 7×7×7 k-mesh, spin-polarised): from 15 s (bands at 21 k-points) to 24 s (bands at 34 k-points) on 4 vCPUs (AMD EPYC), summing to 71 s.", "Our DFT code, PBEsol+U DFPT Γ-point phonons, permittivity and Born charges with their ground state (14 atoms, 5×5×5 k-mesh, spin-polarised): 1.7 min on 16 vCPUs (AMD EPYC).", "Together these used 39 vCPU-minutes."]}}